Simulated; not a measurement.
{"formula": "TmNiIn", "space_group": "P-62m", "property": "plasma frequency and Fermi velocity", "method": {"name": "r²SCAN", "program": "Our DFT code and BoltzTraP2 26.3.1", "known_error": "In our tests on 28 metals, its plasma frequencies missed the measured ones by 13% in the median and were mostly too high, most of all in the magnets Fe and FeSn, at 1.7 and 2.6 times the measured."}, "notes": ["BoltzTraP2 interpolated the bands from 666 irreducible k-points. The sums over the Fermi surface are at 300 K, without spin–orbit coupling. The plasma frequency is Drude's, unscreened. All electrons are taken to have one mean free path λ, which isn't calculated. Correlations that make electrons heavier are left out.", "The remaining notes are on the crystal's structure and ground state.", "Tm is calculated as trivalent, with its 4f electrons held in the core, so their moment and levels are left out. Its PAW file is pslibrary's, regenerated with an added f projector that was set by agreement with VASP."], "structure": {"cell": {"a": 7.36, "c": 3.687}, "sites": [["Tm", "3f", 0.4098, 0, 0], ["Ni", "1a", 0, 0, 0], ["Ni", "2d", "1/3", "2/3", 0.5], ["In", "3g", 0.7436, 0, 0.5]], "relaxed_in": "r²SCAN", "starting_structure": "a calculated one from the Materials Project"}, "values": {"plasma_frequency_eV": 3.86, "rms_fermi_velocity_1e5_m_per_s": 3.65, "resistivity_times_mean_free_path_1e-16_ohm_m2": 14.1, "lowest_plasma_frequency_eV": 3.09, "highest_plasma_frequency_eV": 5.07, "resistivity_times_mean_free_path_along_best_axis_1e-16_ohm_m2": 8.75, "resistivity_times_mean_free_path_along_worst_axis_1e-16_ohm_m2": 20.3}, "ground_state": {"method": "r²SCAN", "program": "our DFT code", "energy_above_hull_meV_per_atom": 6, "magnetic_order_without_4f_moments": "none"}, "notes_on_the_results": {"notes": ["The plasma frequency is 3.09 eV in the ab plane and 5.07 along c, with a root mean square of 3.86. On their own k-mesh, these sums have 0.82 states per eV and atom at the Fermi level.", "The resistivity times λ is 20.3 × 10⁻¹⁶ Ω m² in the ab plane and 8.75 along c, with a harmonic mean of 14.1.", "The remaining notes are on the crystal's structure and ground state.", "Another structure of this formula, one from Alexandria in space group Pmma, lies 5 meV per atom below the crystal."]}, "run_times": {"this_property": ["Our DFT code, r²SCAN single point with band energies, 2 runs (9 atoms, 297 k-points): 34 s (bands at 56 k-points) and 37 s (bands at 120 k-points) on 4 vCPUs (AMD EPYC).", "Our DFT code, r²SCAN single point with band energies, 5 runs (9 atoms, 297 k-points): from 22 s (bands at 320 k-points) to 37 s (bands at 666 k-points) on 16 vCPUs (AMD EPYC), summing to 2.2 min.", "BoltzTraP2, band interpolation and Boltzmann transport, 4 runs (9 atoms, 6 bands): from 6 s (56 irreducible k-points) to 12 s (666 irreducible k-points) on 4 vCPUs (AMD EPYC), summing to 31 s.", "Together these used 41 vCPU-minutes."]}}